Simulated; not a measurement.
{"material": "PtS₂ on WSeTe", "family": "stacked monolayers of transition-metal dichalcogenides", "design": {"first": "WSeTe", "second": "PtS2"}, "what": "The band offsets of one monolayer on another. The barrier for an electron is the second sheet's conduction edge less the first's, and for a hole the first's valence edge less the second's. Where a sheet's two faces are of different elements, the one named last faces the other sheet. A polar sheet's free structure may be given either way up. No sheet's stability was tested. Structures are Cartesian, in Å.", "method": "Each free sheet is relaxed in r²SCAN+rVV10 within its structure type, after a rough relaxation in PBEsol. Its band edges against the vacuum are HSE06's, with r²SCAN's shift by spin–orbit coupling. A slightly strained common cell, relaxed in r²SCAN+rVV10, adds the dipole that joining makes. It stands for a twisted or incommensurate stack, on which the spacing and binding depend. The sheets' mixing of states and screening of each other are left out, as are excitons, and an alloy is one ordered cell. All is in VASP, without spin polarisation.", "check_against_measurements": {"summary": "Five measured barriers for electrons, all between dichalcogenides of Mo, W or Pt, were missed by 0.07 eV on average, and the difference between two that share a sheet by 0.13 eV, against 0.29 for predicting no change. Three are differences of excitons' energies that neglect their binding, so are probably too small (Baranowski 2017, Catanzaro 2023, Zhao 2024), one is converted from a valence offset (Li 2021, with Goryca 2019's gaps), and the only one from tunnelling spectra was missed by 0.26 eV (Zhang 2025). No polar sheet, no sheet of Zr, Hf or Pd, and no gap or binding energy was checked.", "properties": {"barrier for electrons": {"bar": "missed, with only five measured junctions and four independent changes, where it asks for six of each (their error in a change was 0.13 eV, against 0.29 for predicting none)", "least_change_taken_as_resolved": "0.3 eV"}}, "failed": {"barrier for holes": "an error in a change of 1.12 eV, against a bar of 0.35 and 1.07 for predicting no change, mostly through three doubtful measurements among nine"}}, "first": {"name": "WSeTe", "formula": "WTeSe", "structure_type": "trigonal prisms, like MoS₂", "edges_against_the_facing_vacuum_eV": {"r2SCAN": {"valence": -4.731, "conduction": -3.255}, "HSE06": {"valence": -4.903, "conduction": -3.104}, "HSE06_with_spin_orbit_shift": {"valence": -4.648, "conduction": -3.154}}, "edges_in_this_cell's_zone": ["K", "K"], "gap_eV": 1.493, "least_direct_gap_eV": 1.493, "vacuum_rise_from_far_to_facing_side_eV": -0.772, "before_relaxing": {"symbols": ["Se", "W", "Te"], "cell": [[3.3667, 0.0, 0.0], [-1.68335, 2.915648, 0.0], [0.0, 0.0, 17.626594]], "positions": [[-0.0, 1.943765, 7.0], [0.0, 0.0, 8.681272], [-0.0, 1.943765, 10.626594]]}, "relaxed": {"symbols": ["Se", "W", "Te"], "cell": [[3.420132, 0.0, 0.0], [-1.710066, 2.961921, 0.0], [0.0, 0.0, 17.471381]], "positions": [[-0.0, 1.974614, 7.0], [-0.0, 0.0, 8.614194], [-0.0, 1.974614, 10.471381]]}}, "second": {"name": "PtS2", "formula": "PtS2", "structure_type": "octahedra, like CdI₂", "edges_against_the_facing_vacuum_eV": {"r2SCAN": {"valence": -6.638, "conduction": -4.574}, "HSE06": {"valence": -7.033, "conduction": -4.344}, "HSE06_with_spin_orbit_shift": {"valence": -6.944, "conduction": -4.323}}, "edges_in_this_cell's_zone": ["0.49 Å⁻¹ from Γ", "0.46 Å⁻¹ from Γ"], "gap_eV": 2.621, "least_direct_gap_eV": 2.742, "vacuum_rise_from_far_to_facing_side_eV": -0.0, "before_relaxing": {"symbols": ["S", "Pt", "S"], "cell": [[3.4463, 0.0, 0.0], [-1.72315, 2.984583, 0.0], [0.0, 0.0, 16.719636]], "positions": [[-0.0, 1.989722, 7.0], [0.0, 0.0, 8.359818], [1.72315, 0.994861, 9.719636]]}, "relaxed": {"symbols": ["S", "Pt", "S"], "cell": [[3.526141, 0.0, 0.0], [-1.76307, 3.053728, 0.0], [0.0, 0.0, 16.491463]], "positions": [[-0.0, 2.035818, 7.0], [-0.0, 0.0, 8.245732], [1.76307, 1.017909, 9.491463]]}}, "alignment": "type II, with electrons in PtS₂ and holes in WSeTe, 0.51 eV apart", "barriers_from_first_into_second_eV": {"electron": -0.988, "hole": 2.115}, "stack": {"principal_strains": [[0.0156, 0.0156], [-0.0149, -0.0149]], "spacing_A": 3.644, "rigid_binding_meV_per_A2": 16.2, "rise_of_second_sheet_by_the_dipole_eV": 0.181, "before_relaxing": {"symbols": ["Se", "W", "Te", "Se", "W", "Te", "Se", "W", "Te", "Se", "W", "Te", "Se", "W", "Te", "Se", "W", "Te", "Se", "W", "Te", "S", "Pt", "S", "S", "Pt", "S", "S", "Pt", "S", "S", "Pt", "S", "S", "Pt", "S", "S", "Pt", "S", "S", "Pt", "S"], "cell": [[9.190125, 0.0, 0.0], [-4.595062, 7.958883, 0.0], [0.0, 0.0, 23.454844]], "positions": [[3.938625, 0.757989, 7.0], [5.907938, 1.136983, 8.614194], [3.938625, 0.757989, 10.471381], [3.282188, 4.168939, 7.0], [5.2515, 4.547933, 8.614194], [3.282188, 4.168939, 10.471381], [0.656438, 1.894972, 7.0], [2.62575, 2.273966, 8.614194], [0.656438, 1.894972, 10.471381], [2.62575, 7.579888, 7.0], [0.0, 0.0, 8.614194], [2.62575, 7.579888, 10.471381], [0.0, 5.305922, 7.0], [1.969313, 5.684916, 8.614194], [0.0, 5.305922, 10.471381], [6.564375, 3.031955, 7.0], [-0.656437, 3.41095, 8.614194], [6.564375, 3.031955, 10.471381], [-3.282187, 6.442905, 7.0], [-1.312875, 6.821899, 8.614194], [-3.282187, 6.442905, 10.471381], [2.279313, 5.096928, 16.454844], [1.622875, 6.991899, 15.209112], [0.310001, 5.475922, 13.963381], [4.905063, 2.822962, 16.454844], [4.248625, 4.717933, 15.209112], [2.935751, 3.201956, 13.963381], [7.530813, 0.548995, 16.454844], [6.874375, 2.443966, 15.209112], [5.561501, 0.927989, 13.963381], [-1.002875, 3.959945, 16.454844], [-1.659312, 5.854916, 15.209112], [6.217938, 4.338939, 13.963381], [1.622875, 1.685978, 16.454844], [0.966438, 3.58095, 15.209112], [-0.346437, 2.064973, 13.963381], [-0.346437, 7.370895, 16.454844], [3.592188, 1.306983, 15.209112], [-2.315749, 7.749889, 13.963381], [5.5615, 6.233911, 16.454844], [0.31, 0.17, 15.209112], [3.592188, 6.612906, 13.963381]]}, "relaxed": {"symbols": ["Se", "W", "Te", "Se", "W", "Te", "Se", "W", "Te", "Se", "W", "Te", "Se", "W", "Te", "Se", "W", "Te", "Se", "W", "Te", "S", "Pt", "S", "S", "Pt", "S", "S", "Pt", "S", "S", "Pt", "S", "S", "Pt", "S", "S", "Pt", "S", "S", "Pt", "S"], "cell": [[9.190125, 0.0, 0.0], [-4.595062, 7.958883, 0.0], [0.0, 0.0, 23.626706]], "positions": [[3.938506, 0.758307, 7.000737], [5.908302, 1.136691, 8.595802], [3.938366, 0.758938, 10.435403], [3.282478, 4.168964, 7.000446], [5.251822, 4.548837, 8.596157], [3.283718, 4.172069, 10.431393], [0.656612, 1.894255, 7.0], [2.626002, 2.273757, 8.595694], [0.6608, 1.894486, 10.431346], [2.626311, 7.580072, 7.000224], [-4e-05, -0.000335, 8.596185], [2.623308, 7.582647, 10.434072], [-0.000173, 5.305926, 7.000015], [1.970113, 5.686793, 8.59512], [-0.002524, 5.304477, 10.425357], [6.564044, 3.031943, 7.000665], [-0.655998, 3.408527, 8.594902], [6.56454, 3.028538, 10.43426], [-3.282858, 6.443205, 7.000215], [-1.315329, 6.822585, 8.595639], [-3.28345, 6.441408, 10.435182], [2.278578, 5.097231, 16.625472], [1.624193, 6.992862, 15.35124], [0.313879, 5.477256, 14.083887], [4.905699, 2.822907, 16.626706], [4.249267, 4.718474, 15.350138], [2.934948, 3.196962, 14.077963], [7.531988, 0.550033, 16.625932], [6.874755, 2.443677, 15.351351], [5.563111, 0.929135, 14.07376], [-1.003366, 3.960522, 16.625544], [-1.660188, 5.85644, 15.35052], [6.216779, 4.339215, 14.075609], [1.622722, 1.684064, 16.624785], [0.96658, 3.579914, 15.352374], [-0.35224, 2.066604, 14.078111], [-0.346146, 7.370236, 16.625729], [3.591722, 1.306224, 15.350847], [-2.314809, 7.752354, 14.07373], [5.561093, 6.234384, 16.624182], [0.309532, 0.169915, 15.348497], [3.593551, 6.610123, 14.075294]]}}, "run_times": ["r²SCAN+rVV10 relaxation of a free sheet in VASP, on 9×9 k-points, 2 runs (3 atoms): 196 to 325 s each on 16 vCPUs (Intel Xeon).", "r²SCAN and HSE06 bands of a free sheet in VASP, on 18×18 k-points, 2 runs (3 atoms): 241 to 285 s each on 16 vCPUs (AMD EPYC, Intel Xeon).", "r²SCAN bands of a free sheet with spin–orbit coupling in VASP, on 36×36 k-points, 2 runs (3 atoms): 313 to 333 s each on 16 vCPUs (AMD EPYC).", "r²SCAN+rVV10 search for the stack's spacing in VASP, on 3×3 k-points (42 atoms): 1,206 s on 16 vCPUs (Intel Xeon).", "r²SCAN+rVV10 relaxation of the stack in VASP, on 3×3 k-points (42 atoms): 1,239 s on 16 vCPUs (Intel Xeon).", "r²SCAN+rVV10 energy and dipole of the stack in VASP, on 3×3 k-points (42 atoms): 551 s on 16 vCPUs (AMD EPYC).", "r²SCAN+rVV10 energy and dipole of the stack's lower sheet in VASP, on 3×3 k-points (21 atoms): 614 s on 16 vCPUs (Intel Xeon).", "r²SCAN+rVV10 energy and dipole of the stack's upper sheet in VASP, on 3×3 k-points (21 atoms): 494 s on 16 vCPUs (AMD EPYC)."]}